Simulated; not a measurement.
{"formula": "ScSe", "space_group": "P6_3/mmc", "property": "orbital make-up of the electronic states", "method": {"name": "r²SCAN, with Löwdin's projections of the states", "program": "our DFT code", "known_error": "In our tests on 61 crystals, our DFT code and VASP agreed within 0.05 eV on a centre and 1 point on a share nine times in ten, but another choice of orbitals often changes a share by 10 to 60% of itself, and typically moves a centre by 0.1 eV, or by 0.3 for an early metal's d and 0.7 for a metal's p."}, "notes": ["Our DFT code projects the states on free atoms' orbitals, made orthogonal by Löwdin's method, and our own script averages over energy, so counts and shares are approximate.", "A shell's centre is the mean energy of the middle 80% of its filled states, over all its element's atoms, and its marks are the means around their 10% and 90% points. Its count includes its share of the bonds, so a formally empty shell has one too.", "Energies are from the Fermi level, and states are counted down to −17 eV. A shell may have gaps between its marks, so its centre is a mean and needn't be a level. Weight in a distant band can pull a mark far out, and the centre too.", "Densities of states are of both spins, and are converged to about 5%, except beside narrow peaks and in dips. Those at the Fermi level are averaged over about 0.1 eV, so beside a steep edge they take in its tail.", "The rest of the states lies in shells that aren't named, such as most elements' outer s, or in no orbital, as between the atoms. Most metals' empty p shells aren't projected on, so their neighbours' counts and shares take in part of that weight.", "The d shell of Sc is wide enough to take in part of the neighbours' states, so its weight in the filled states and at the Fermi level can be too high.", "These states are calculated without spin–orbit coupling, which would split Se 4p."], "caution": "The crystal's structure or ground state is in some doubt; see the notes after the results.", "values": {"filled_shells": {"Sc 3d": {"electrons_per_atom": 2.0, "centre_eV": -3.03, "lower_mark_eV": null, "upper_mark_eV": -0.2}, "Se 4p": {"electrons_per_atom": 4.7, "centre_eV": -5.1, "lower_mark_eV": -6.5, "upper_mark_eV": -4.0}}, "states_at_the_fermi_level_per_eV_per_atom": 0.58, "mean_states_per_eV_per_atom_in_ranges_from_the_fermi_level": {"−1.5 to 0 eV": 0.33, "−0.3 to 0 eV": 0.51, "0 to 0.3 eV": 0.73, "0 to 1.5 eV": 1.03}, "shares_at_the_fermi_level_percent": {"Sc 3d": 87, "Se 4p": 3, "the rest": 9}, "states_at_the_fermi_level_per_eV_per_atom_of_its_element": {"Sc 3d": 1.02, "Se 4p": 0.036}}, "structure": {"cell": {"a": 3.808, "c": 6.577}, "sites": [["Sc", "2a", 0, 0, 0], ["Se", "2c", "1/3", "2/3", 0.25]], "relaxed_in": "r²SCAN", "starting_structure": "a calculated one from the Alexandria database"}, "ground_state": {"method": "r²SCAN", "program": "our DFT code", "energy_above_hull_meV_per_atom": 26, "magnetic_order": "none"}, "notes_on_the_results": {"notes": ["Part of Sc 3d lies far down, among the s bands, which pull its lower mark down to −8.9 eV, so that isn't given as a value.", "Within 1.5 eV of the Fermi level the density of states, per eV and atom and averaged over about 0.1 eV, is highest (1.39) at the upper end of that range. Unaveraged, it is under 0.002, as in a gap or a very light band, from about −2.66 to −1.46 eV.", "The remaining notes are on the crystal's structure and ground state.", "The crystal lies 26 meV per atom above another structure of this formula, one built by analogy with a form of ScTe, in space group P6_3/mmc too but with its atoms arranged differently."]}, "run_times": {"this_property": ["Our DFT code, r²SCAN single point with density of states (4 atoms, 726 k-points, 4,000-point k-mesh for the density of states): 15 s on 4 vCPUs (AMD EPYC)."]}}